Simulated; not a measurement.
{"molecule": "Mo(iPr)F5", "what": "The cross section and rate for the ionisation of pentafluoro(isopropyl)molybdenum by electrons, with its polarisability, in the gas", "formula": "C3H7F5Mo", "ligands": {"iPr": "isopropyl"}, "about": "Each species is calculated as one molecule in vacuum, in its lowest form found. Molecules are chosen to fill series, and some have never been made.", "series": ["The ions of MoF5X, in the gas"], "method": {"structure": "The lowest form found of the neutral, a singlet, from starts that the learned potential OrbMol-v2 proposed. It was relaxed in ωB97X-D3(BJ), in PySCF.", "cross_section": "The binary-encounter-Bethe (BEB) model of Kim and Rudd (Phys. Rev. A 50, 3954), a formula with no fitted constant, on the binding and kinetic energies of Hartree–Fock orbitals from PySCF 2.15.1. Those are in def2-TZVP. The level with the largest share (99%) of the orbital that ωB97X-D3(BJ)'s ion lacks is moved to ωB97M-V's vertical ionisation energy, as is any that lies above that, and the others keep Hartree–Fock's energies, which are often too deep. The rates depend strongly on those levels, so they're rougher than the peak. It's the total over all the ions that a collision gives, but leaves out excitation followed by autoionisation. Orbitals of like energies are listed together. Atoms beyond Ne have that basis uncontracted, and SBKJC core potentials, after Huo and Kim (Chem. Phys. Lett. 319, 576). Ionisation from those cores is left out.", "on_G₀W₀'s_levels": "The same sum, on ωB97X-D3(BJ)'s orbitals in that basis, with their binding energies from PySCF's G₀W₀ (density-fitted, by analytic continuation), and with no level moved. Each estimates a band of the photoelectron spectrum, without spin–orbit coupling, though beyond about 20 eV a real band often breaks up into satellites. Levels that DFT puts deeper than 40 eV only keep DFT's energies, and are marked so. A level's make-up is Löwdin's, in the free atoms' orbitals.", "dipole_and_polarisability": "ωB97M-V without its VV10 term, in PySCF, with all electrons in x2c-TZVPPall and diffuse functions. The polarisability is the electronic part alone, from the dipole in small static fields."}, "checks_against_measurements": ["On 1 measured peak cross section of a transition metal's compound, BEB on Hartree–Fock's levels is off by 0.30 Å² (2.0%), but that is too few to judge. BEB on G₀W₀'s levels is off by 9.7%.", "The rates, and the cross sections away from the peak, aren't checked.", "On 23 measured first photoelectron bands of transition metals' compounds (mostly closed shells), G₀W₀ is off by a mean of 0.25 eV (2.6%) and at most 0.7 eV, which passes the limit of 5% that was set beforehand. Their deeper levels aren't checked.", "On 16 measured polarisabilities (of hydrides, halides, three metallocenes and OsO4), ωB97M-V is off by a mean of 0.31 Å³ (3.6%), which passes the limit of 6% that was set beforehand, as do its trends. It had no case like this one, so this counts as unchecked."], "vertical_ionisation_energy_eV": {"ωB97M-V": 10.65, "PBE0-D3(BJ)": 10.46, "r²SCAN-D4": 10.14, "B2GP-PLYP-D3(BJ)": 10.57}, "Hartree–Fock_orbitals_[binding_eV,kinetic_eV,electrons]": [[12.3, 53.4, 2, "moved to the ionisation energy"], [14.7, 33.5, 4], [15.8, 31.7, 2], [16.4, 43.1, 2], [16.6, 91.5, 2], [16.8, 62.0, 2], [16.8, 73.9, 2], [17.2, 79.2, 4], [17.6, 80.3, 4], [18.1, 55.3, 2], [18.4, 78.1, 6], [19.0, 67.1, 2], [19.8, 72.3, 4], [20.2, 66.4, 2], [20.7, 73.1, 4], [23.1, 35.7, 2], [26.8, 35.3, 2], [30.4, 36.0, 2], [42.3, 107.7, 6], [43.2, 104.6, 4], [57.6, 51.3, 6], [89.1, 33.5, 2], [307.1, 435.9, 6], [715.7, 1013.4, 10]], "BEB_cross_section_Å²": {"12 eV": 0.111, "15 eV": 0.388, "20 eV": 2.12, "30 eV": 6.93, "50 eV": 12.1, "70 eV": 14.1, "100 eV": 14.9, "200 eV": 13.3, "500 eV": 8.6, "1000 eV": 5.42}, "its_peak": {"eV": 104, "Å²": 14.9}, "BEB_rate_coefficient_for_Maxwellian_electrons_m³_per_s": {"kT = 2 eV": {"value": 7.9e-17, "with_the_methods'_highest_and_lowest_ionisation_energies": [7.9e-17, 1e-16]}, "kT = 3 eV": {"value": 9.1e-16, "with_the_methods'_highest_and_lowest_ionisation_energies": [9.1e-16, 1e-15]}, "kT = 5 eV": {"value": 8.8e-15, "with_the_methods'_highest_and_lowest_ionisation_energies": [8.8e-15, 9.2e-15]}, "kT = 10 eV": {"value": 6.6e-14, "with_the_methods'_highest_and_lowest_ionisation_energies": [6.6e-14, 6.7e-14]}}, "on_G₀W₀'s_levels": {"G₀W₀_levels_[binding_eV,kinetic_eV,electrons,make-up]": [[10.8, 53.9, 2, "38% C 2p, 25% Mo 4d"], [13.3, 36.5, 4, "62% C 2p, 30% H 1s"], [14.1, 88.6, 4, "91% F 2p"], [14.3, 53.8, 2, "39% F 2p, 36% C 2p"], [14.5, 64.2, 2, "57% F 2p, 28% C 2p"], [14.7, 77.3, 4, "79% F 2p"], [15.0, 76.2, 2, "80% F 2p"], [15.0, 83.9, 2, "95% F 2p"], [15.4, 57.3, 2, "49% F 2p, 35% C 2p"], [15.7, 80.9, 4, "90% F 2p"], [15.8, 69.8, 2, "75% F 2p"], [16.2, 44.7, 2, "46% C 2p, 30% F 2p"], [16.6, 56.8, 2, "52% F 2p, 31% C 2p"], [17.1, 71.1, 4, "70% F 2p, 20% Mo 4d"], [17.5, 61.0, 2, "54% F 2p, 20% Mo 4d"], [17.9, 72.4, 4, "68% F 2p, 24% Mo 4d"], [20.2, 36.1, 2, "31% C 2s, 30% H 1s"], [23.3, 36.1, 2, "48% C 2s, 32% H 1s"], [25.9, 36.6, 2, "64% C 2s, 22% H 1s"], [35.9, 109.4, 6, "93% F 2s"], [36.6, 105.5, 4, "86% F 2s"], [50.8, 50.7, 6, "95% Mo 4p", "DFT's"], [78.0, 33.5, 2, "97% Mo 4s", "DFT's"], [280.6, 435.5, 6, "99% C 1s", "DFT's"], [674.2, 1012.8, 10, "100% F 1s", "DFT's"]], "BEB_cross_section_Å²": {"12 eV": 0.0911, "15 eV": 0.655, "20 eV": 3.86, "30 eV": 9.7, "50 eV": 15.5, "70 eV": 17.6, "100 eV": 18.3, "200 eV": 15.9, "500 eV": 10.1, "1000 eV": 6.35}, "its_peak": {"eV": 98, "Å²": 18.3}, "BEB_rate_coefficient_for_Maxwellian_electrons_m³_per_s": {"kT = 2 eV": 1.2e-16, "kT = 3 eV": 1.5e-15, "kT = 5 eV": 1.4e-14, "kT = 10 eV": 9.3e-14}, "agreement": "Its first level, at 10.83 eV, is 2% above ωB97M-V's vertical ionisation energy. Its peak is 22% above that on Hartree–Fock's levels, and its rate at kT = 3 eV is 63% above theirs."}, "in_ωB97M-V": {"dipole_moment_D": 3.74, "mean_polarisability_Å³": 13.0}, "atoms_in_ωB97X-D3(BJ)_Å": "Mo 0.000 0.000 0.000; C 1.525 -2.407 1.142; C 1.641 -1.370 0.045; C 1.700 -1.913 -1.378; H 0.689 -3.098 0.965; H 2.456 -2.998 1.172; H 1.404 -1.936 2.129; H 2.473 -0.680 0.240; H 1.609 -1.123 -2.142; H 2.689 -2.379 -1.530; H 0.927 -2.672 -1.558; F -0.821 -1.634 -0.198; F -0.874 0.410 -1.569; F 1.241 1.126 -0.770; F -1.447 0.371 1.065; F 0.859 0.563 1.546", "run_times": ["ωB97X-D3(BJ) relaxations of a neutral species, with its vibrations, and its single points in four functionals and with spin–orbit coupling, and its ions at that structure, its Hartree–Fock orbitals and its dipole in small fields, in PySCF (16 atoms): 1,857 s on 8 vCPUs (AMD EPYC).", "ωB97X-D3(BJ) single points of a neutral and its cation, with the neutral's Hartree–Fock orbitals and G0W0 levels, in PySCF (16 atoms): 159 s on 8 vCPUs (Intel Xeon)."]}